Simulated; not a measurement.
{"formula": "TbScO3", "space_group": "Pnma", "property": "the gap in a hybrid that is tuned to an exact condition in this crystal", "method": {"name": "an optimally tuned hybrid, starting from the crystal as relaxed in r²SCAN", "program": "Our DFT code; Quantum ESPRESSO 7.5 and the patched development version 8.0dev_s227 for the tuning; Wannier90 4.0.3", "run_in": "an optimally tuned hybrid", "in_general": "It is a PBE-based variant of Wing et al.'s hybrid (arXiv:2012.03278). Exact exchange has a share 1/ε∞ at long range. At short range it is tuned until removing an electron from a valence Wannier function costs its level's depth. Elements beyond Ni bring spin–orbit coupling. On 16 simple solids' measured cells, ours missed measured gaps by 0.13 eV on average, 0.4 at worst, allowing for omitted zero-point motion. Quantum ESPRESSO gives the energies, Wannier90 the function, pydefect the images' term and our DFT code the bands. Our own scripts find the share and the function's level and spread, and take spin–orbit coupling and off-mesh edges from a simpler hybrid.", "caveats": ["With r²SCAN's permittivity in place of a hybrid's, this version's gaps lay 0.1 eV under the published method's on average in 16 solids, and 0.3 eV under at most.", "Our PAW files hold the 4f electrons of Tb in the core, as those of a trivalent ion, so its 4f moments and levels are left out unless a method treats that shell by name."]}, "notes": ["The crystal as relaxed in r²SCAN was calculated, with no atom moved, in a hybrid based on PBE whose share of exact exchange changes smoothly with the distance between electrons, from one value to another, and is half-way at 1.3 Å. That distance, set by a range parameter of 0.2 per bohr, is held fixed. Quantum ESPRESSO and Wannier90 tuned the share, and our DFT code gave the bands.", "The share at short range was tuned on a Wannier function of the topmost isolated valence bands (9 per formula unit), the one whose mean level was highest in a first trial. Its centre is at O, and its spread is 1.24 Å².", "The 4f electrons of Tb are held in the core, so this is the gap between the other bands, and any 4f level inside it is missed. The hybrid's stated error wasn't measured on such crystals.", "Our DFT code can't include spin–orbit coupling with that core.", "This is the gap of a rigid lattice. Zero-point motion narrows MgO's by 0.5 eV and LiF's by 1.2 (Miglio et al., arXiv:2011.12765; Engel et al., arXiv:2205.04265)."], "values": {"band_gap_by_the_optimally_tuned_hybrid_in_eV": 7.09, "excess_of_the_least_direct_gap_over_the_band_gap_by_the_optimally_tuned_hybrid_in_eV": 0, "tuned_share_of_exact_exchange_at_short_range_in_%": 26.6, "spread_of_the_Wannier_function_that_it's_tuned_on_in_Å²": 1.24}, "structure": {"cell": {"a": 5.726, "b": 7.915, "c": 5.434}, "sites": [["Tb", "4c", 0.063, 0.25, 0.4802], ["Sc", "4a", 0, 0, 0], ["O", "4c", 0.4464, 0.25, 0.627], ["O", "8d", 0.1945, 0.5664, 0.6919]], "relaxed_in": "r²SCAN", "starting_structure": "a measured one from the Crystallography Open Database"}, "notes_on_the_results": {"notes": ["At long range the share is 22.8%, the inverse of the electronic permittivity, which by perturbation theory in r²SCAN is 4.39, the mean of the principal values 4.24, 4.46 and 4.48.", "In exact theory, taking an electron out of the highest filled level costs just that level's depth. A solid's bands are too spread out to show whether a hybrid obeys this, so it is asked of the function. In a cell of 80 atoms, with 0.48 eV added for the hole's periodic images, taking the electron out cost 0.07 eV more than the depth at a share of 25%, and 0.10 eV less than the depth at a share of 29%. A straight line through those gives the tuned share, 26.6%. An error of a tenth in the images' term would move that by 1.2 points.", "Band gap in the tuned hybrid, without spin–orbit coupling: 7.09 eV, direct, at Γ."]}, "run_times": {"this_calculation": ["Our DFT code, r²SCAN DFPT permittivity and Born charges with their ground state (20 atoms, 36 k-points, 144-point k-mesh for the field's response in a reduced basis): 74 s on 16 vCPUs (AMD EPYC).", "pydefect, image-charge correction: 2 s on 4 vCPUs (AMD EPYC).", "Our DFT code, PBE0 single point with band energies (20 atoms, 24 k-points, bands at 4 k-points): 65 s on 16 vCPUs (AMD EPYC).", "Our DFT code, range-separated hybrid single point (20 atoms, 24 k-points): 43 s on 16 vCPUs (Intel Xeon)."]}}